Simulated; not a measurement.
{"material": "amorphous SiO₂/largely crystalline HfO₂ with an oxide layer of 75% Sc and 25% Ga", "family": "dipole layers between amorphous silica and largely crystalline hafnia", "design": {"dopant": "Ga", "codopant": "Sc", "share": 75}, "added_cations_1e14_per_cm2": {"Ga": 1.81, "Sc": 5.44}, "method": "Learned potentials made this structure. NEP89 quenched the two films, and PET-MAD relaxed them, and then, with every mass set to 25 u, melted the middle of the stack at 5000 K, held it at 3200 K for 4.5 ps, cooled it to 1400 K in 9 ps and then to 100 K, and relaxed it. r²SCAN at 500 eV (PAW, Γ point, dipole correction) then relaxed it for up to 12 steps, towards 0.12 eV/Å. Atoms tagged 0 stayed where the potentials put them, and those tagged 2 moved as one body. The undoped stacks' and crystalline oxides' values were calculated beforehand in the DFT code, with the same PAW files. A threshold shift is the vacuum step of a blank, which is the same stack with a layer of HfO₂, less this stack's.", "check_against_measurements": "This method missed its check: for six elements, differences between mean shifts were 0.32 V off, where 0.25 was allowed and predicting no change gives 0.44. That supports a large change's direction, and not its size. The other quantities are unchecked. No measured shift was compared for Ga. Measured with Sc alone, in other stacks: −0.05 V for a whole film of its oxide, with fixed charge taken out (Adachi et al., ECS Transactions 11(4), 157, 2007).", "limits": "There is no silicon channel, gate metal or fixed charge, and the layer was put at the interface by hand. The potentials have no explicit long-range electrostatics. PET-MAD's energies favour large dipoles more than r²SCAN's do, so it probably exaggerates differences between layers. The slab's free faces can set its gap. The melt's height is fixed by an assumed volume for each oxide, which the added thickness mostly repeats.", "note": "This is one small glass. Its step scatters from glass to glass by 0.6 to 1.2 V, depending on the layer, so only the mean of many is a prediction. A state's shares are as the DFT code divides it among the atoms, and another division would give other shares.", "zero_of_the_shifts": "The blank only adds HfO₂ to HfO₂, which should shift nothing, yet its vacuum step lies 0.26 ± 0.05 V from that of the stack with no layer, for an unknown cause. So the zero of these shifts is unsure by about that much, and those from the blank were mostly more negative than the measured ones. This layer's mean shift is negative from the blank and positive from the stack with no layer, so the calculation doesn't show which way it moves a threshold.", "threshold_shift_of_all_cells_V": {"mean": -0.206, "standard_error": 0.065, "cells": 125, "mean_from_the_stack_with_no_layer": 0.062}, "r2SCAN": {"vacuum_step_hafnia_less_silica_eV": -1.816, "slab_gap_eV": 4.06, "highest_filled_state_shares": {"Si": 0.01, "O": 0.94, "Hf": 0.03, "Sc": 0.01, "Ga": 0.0}, "lowest_empty_state_shares": {"Si": 0.0, "O": 0.39, "Hf": 0.61, "Sc": 0.0, "Ga": 0.0}, "threshold_shift_V": 0.965, "largest_force_left_eV_per_angstrom": 0.079, "dopants": {"Ga": {"effective_coordination_number": 3.83, "oxygen_bond_angstrom": 1.853, "share_of_its_oxygens_on_Si": 0.88, "share_of_its_oxygens_on_Hf": 0.12}, "Sc": {"effective_coordination_number": 4.72, "oxygen_bond_angstrom": 2.071, "share_of_its_oxygens_on_Si": 0.52, "share_of_its_oxygens_on_Hf": 0.57}}, "Si_O_Si_bridges": 39, "oxygens_on_one_Si": 18, "O_O_bonds": 0}, "structure_from_the_learned_potentials": {"cell_angstrom": [10.5, 10.5, 29.0], "elements": "Si O Si O O O O O O Si O O O O Si Si O Si O Si O O O O Si O Si Si O O Si O O Si Si Si O O O Si O Si O O O Si Si Si Si O O O O O O O O O O O Si Si O O Si O O Si O O O O O O O Hf Hf O O Hf O O O Hf O O Hf O Hf O O Hf O Hf O O Hf Hf O O Hf O O Hf O O O O Hf Hf Hf O O O O O Hf O Hf O O O O O O O O Hf Hf O O O Hf Hf Hf O O O O O O Hf Hf O Sc Sc O Ga Sc O O O O Sc O Sc O O O Ga O O O Sc", "tags": "00010100001101010001111001111001111101100101001000011001000111011110001111212111112121212121211111221211212122221112212222211211122122121222122211111111111111111111", "positions_angstrom": [[9.522, 5.212, 6.541], [1.116, 10.161, 7.751], [8.882, 2.516, 6.534], [0.985, 3.19, 15.032], [2.77, 6.05, 5.708], [5.895, 0.13, 14.832], [8.828, 3.955, 5.757], [6.67, 3.954, 9.107], [2.35, 8.626, 5.826], [1.227, 9.735, 6.162], [7.58, 8.981, 14.091], [8.789, 5.906, 12.504], [7.623, 1.512, 6.267], [4.434, 8.297, 10.214], [9.323, 7.994, 6.48], [3.41, 4.445, 9.278], [2.025, 3.406, 5.446], [4.542, 7.228, 8.991], [2.175, 1.933, 7.497], [2.454, 0.718, 11.455], [0.977, 0.603, 12.097], [2.214, 4.242, 10.366], [3.116, 4.06, 17.838], [5.944, 7.46, 8.173], [6.15, 8.318, 6.793], [3.027, 2.151, 11.993], [3.566, 7.395, 16.064], [9.608, 7.834, 9.573], [2.669, 0.655, 9.844], [8.635, 5.38, 7.908], [1.447, 2.0, 6.039], [9.71, 9.383, 9.997], [6.049, 2.312, 11.052], [6.337, 9.832, 13.468], [9.125, 5.979, 10.968], [2.247, 3.599, 11.878], [1.71, 0.561, 5.318], [4.248, 3.095, 9.443], [5.458, 8.826, 12.6], [3.375, 7.465, 6.277], [9.518, 6.581, 5.698], [6.652, 2.26, 12.53], [7.717, 8.217, 6.373], [4.32, 5.749, 9.61], [3.365, 7.484, 7.902], [2.111, 4.739, 6.422], [0.501, 4.776, 15.04], [8.258, 4.146, 8.884], [6.875, 0.624, 7.433], [3.033, 4.495, 7.718], [9.944, 7.774, 7.987], [0.02, 6.779, 10.487], [0.733, 3.222, 12.337], [5.924, 9.937, 6.885], [8.842, 2.826, 8.132], [0.168, 1.238, 9.276], [4.935, 7.755, 5.821], [0.576, 4.932, 6.92], [10.242, 9.147, 5.792], [1.272, 5.421, 16.28], [9.247, 0.348, 9.446], [5.775, 2.676, 9.521], [5.98, 1.523, 8.425], [8.223, 7.084, 10.096], [4.068, 8.608, 11.767], [8.995, 4.464, 10.301], [5.005, 8.112, 15.884], [1.67, 0.915, 8.649], [10.326, 1.927, 6.162], [8.086, 10.448, 8.278], [3.155, 4.599, 12.81], [3.1, 7.497, 12.344], [6.514, 6.526, 17.668], [7.022, 0.666, 12.755], [1.431, 4.674, 23.677], [5.059, 5.052, 17.864], [8.436, 6.119, 22.147], [9.323, 4.54, 15.216], [8.358, 1.025, 19.97], [9.938, 7.521, 19.48], [9.988, 6.149, 18.142], [5.155, 8.815, 19.288], [6.679, 2.283, 21.671], [1.099, 5.026, 18.249], [1.424, 2.231, 23.614], [9.32, 0.988, 16.856], [3.18, 3.526, 23.253], [8.161, 8.708, 19.48], [6.681, 3.533, 23.257], [5.521, 4.057, 16.291], [4.934, 9.925, 23.674], [3.237, 3.047, 19.72], [10.178, 7.526, 21.656], [3.381, 7.652, 19.485], [4.098, 1.107, 16.805], [7.898, 9.26, 16.61], [8.484, 10.282, 18.306], [4.432, 0.133, 18.49], [6.684, 10.253, 21.86], [8.437, 9.931, 23.671], [6.765, 2.221, 19.511], [3.184, 4.997, 21.862], [1.522, 0.724, 15.854], [6.685, 7.368, 19.512], [10.18, 10.252, 21.85], [6.632, 5.751, 14.48], [3.179, 2.276, 21.666], [7.512, 2.158, 15.566], [4.934, 0.868, 22.151], [10.184, 8.78, 23.24], [1.432, 0.865, 22.139], [10.173, 2.28, 21.66], [10.359, 9.222, 18.325], [2.792, 9.336, 18.549], [8.334, 6.298, 20.099], [8.432, 2.238, 23.623], [4.934, 6.116, 22.15], [6.501, 0.723, 18.139], [3.185, 8.778, 23.244], [6.694, 7.531, 21.665], [3.188, 7.525, 21.661], [3.186, 10.249, 21.853], [4.928, 4.677, 23.682], [3.577, 2.958, 15.16], [4.876, 1.245, 20.076], [1.433, 7.483, 23.609], [5.222, 3.685, 19.334], [2.368, 2.436, 16.638], [8.169, 0.291, 15.184], [8.444, 7.487, 23.622], [6.683, 5.004, 21.868], [4.887, 6.275, 19.954], [8.432, 0.872, 22.145], [1.433, 6.111, 22.143], [8.99, 3.016, 16.775], [4.927, 2.234, 23.627], [7.816, 3.367, 18.26], [4.939, 7.484, 23.62], [8.433, 4.682, 23.678], [10.183, 4.998, 21.857], [2.263, 8.316, 15.974], [6.689, 8.781, 23.25], [10.179, 3.527, 23.249], [1.435, 9.925, 23.664], [1.056, 1.446, 14.03], [6.836, 7.582, 15.676], [5.623, 2.864, 13.606], [2.429, 6.24, 13.385], [5.41, 1.981, 15.567], [0.37, 3.251, 17.573], [9.641, 1.003, 13.944], [3.617, 6.68, 17.608], [0.76, 5.724, 13.766], [4.729, 4.53, 14.419], [1.638, 4.104, 19.98], [9.661, 1.976, 11.989], [3.56, 6.204, 14.924], [1.489, 6.828, 19.734], [8.565, 1.217, 10.601], [8.062, 4.845, 13.759], [8.025, 3.152, 12.76], [2.583, 1.51, 18.701], [3.398, 10.06, 12.011], [1.421, 9.656, 17.106]]}, "structure_after_r2SCAN": {"cell_angstrom": [10.5, 10.5, 29.0], "elements": "Si O Si O O O O O O Si O O O O Si Si O Si O Si O O O O Si O Si Si O O Si O O Si Si Si O O O Si O Si O O O Si Si Si Si O O O O O O O O O O O Si Si O O Si O O Si O O O O O O O Hf Hf O O Hf O O O Hf O O Hf O Hf O O Hf O Hf O O Hf Hf O O Hf O O Hf O O O O Hf Hf Hf O O O O O Hf O Hf O O O O O O O O Hf Hf O O O Hf Hf Hf O O O O O O Hf Hf O Sc Sc O Ga Sc O O O O Sc O Sc O O O Ga O O O Sc", "tags": "00010100001101010001111001111001111101100101001000011001000111011110001111212111112121212121211111221211212122221112212222211211122122121222122211111111111111111111", "positions_angstrom": [[9.522, 5.212, 6.541], [1.116, 10.161, 7.751], [8.882, 2.516, 6.534], [1.129, 2.978, 15.02], [2.77, 6.05, 5.708], [6.093, -0.038, 14.83], [8.828, 3.955, 5.757], [6.67, 3.954, 9.107], [2.35, 8.626, 5.826], [1.227, 9.735, 6.162], [7.724, 8.818, 14.044], [8.936, 5.796, 12.524], [7.623, 1.512, 6.267], [4.449, 8.253, 10.245], [9.323, 7.994, 6.48], [3.425, 4.441, 9.272], [2.025, 3.406, 5.446], [4.542, 7.228, 8.991], [2.175, 1.933, 7.497], [2.602, 0.691, 11.411], [1.131, 0.527, 12.063], [2.234, 4.245, 10.366], [3.32, 3.817, 17.854], [5.944, 7.46, 8.173], [6.15, 8.318, 6.793], [3.138, 2.14, 11.911], [3.754, 7.218, 16.095], [9.62, 7.809, 9.58], [2.718, 0.615, 9.796], [8.635, 5.38, 7.908], [1.447, 2.0, 6.039], [9.71, 9.361, 10.0], [6.117, 2.283, 11.035], [6.471, 9.669, 13.442], [9.188, 5.937, 10.972], [2.326, 3.566, 11.859], [1.71, 0.561, 5.318], [4.264, 3.095, 9.456], [5.511, 8.654, 12.664], [3.375, 7.465, 6.277], [9.518, 6.581, 5.698], [6.786, 2.107, 12.474], [7.717, 8.217, 6.373], [4.339, 5.741, 9.595], [3.365, 7.484, 7.902], [2.111, 4.739, 6.422], [0.673, 4.576, 15.049], [8.258, 4.146, 8.884], [6.875, 0.624, 7.433], [3.033, 4.495, 7.718], [9.944, 7.774, 7.987], [0.06, 6.749, 10.452], [0.828, 3.156, 12.331], [5.924, 9.937, 6.885], [8.842, 2.826, 8.132], [0.182, 1.222, 9.32], [4.935, 7.755, 5.821], [0.576, 4.932, 6.92], [10.242, 9.147, 5.792], [1.493, 5.144, 16.302], [9.242, 0.321, 9.448], [5.79, 2.671, 9.524], [5.98, 1.523, 8.425], [8.254, 7.056, 10.151], [4.124, 8.559, 11.806], [9.015, 4.442, 10.288], [5.178, 7.974, 15.965], [1.67, 0.915, 8.649], [10.326, 1.927, 6.162], [8.086, 10.448, 8.278], [3.268, 4.543, 12.789], [3.078, 7.534, 12.421], [6.698, 6.295, 17.656], [7.056, 0.49, 12.646], [1.632, 4.408, 23.669], [5.252, 4.806, 17.869], [8.637, 5.852, 22.139], [9.494, 4.339, 15.217], [8.563, 0.752, 19.964], [10.137, 7.258, 19.471], [10.188, 5.892, 18.138], [5.358, 8.558, 19.305], [6.88, 2.017, 21.663], [1.3, 4.762, 18.273], [1.625, 1.964, 23.606], [9.524, 0.744, 16.834], [3.381, 3.26, 23.245], [8.355, 8.443, 19.434], [6.882, 3.267, 23.249], [5.68, 3.879, 16.257], [5.135, 9.658, 23.665], [3.44, 2.752, 19.694], [10.379, 7.26, 21.648], [3.586, 7.403, 19.48], [4.316, 0.941, 16.81], [8.101, 9.011, 16.589], [8.712, 10.027, 18.293], [4.656, -0.126, 18.452], [6.885, 9.987, 21.852], [8.638, 9.664, 23.663], [6.974, 1.943, 19.495], [3.385, 4.731, 21.853], [1.726, 0.517, 15.832], [6.884, 7.111, 19.503], [10.381, 9.986, 21.842], [6.799, 5.573, 14.48], [3.38, 2.01, 21.657], [7.696, 1.948, 15.583], [5.135, 0.601, 22.143], [10.385, 8.513, 23.231], [1.633, 0.598, 22.13], [10.374, 2.014, 21.652], [10.574, 8.983, 18.349], [3.011, 9.084, 18.551], [8.535, 6.043, 20.095], [8.633, 1.972, 23.615], [5.135, 5.849, 22.142], [6.715, 0.442, 18.135], [3.386, 8.512, 23.235], [6.895, 7.265, 21.657], [3.388, 7.258, 21.653], [3.387, 9.983, 21.845], [5.129, 4.41, 23.673], [3.735, 2.782, 15.126], [5.067, 0.969, 20.055], [1.634, 7.216, 23.601], [5.438, 3.405, 19.307], [2.56, 2.234, 16.612], [8.339, 0.071, 15.18], [8.644, 7.221, 23.614], [6.884, 4.737, 21.86], [5.085, 6.011, 19.943], [8.633, 0.605, 22.137], [1.634, 5.844, 22.135], [9.192, 2.778, 16.759], [5.128, 1.967, 23.619], [8.032, 3.094, 18.258], [5.14, 7.217, 23.612], [8.634, 4.415, 23.67], [10.384, 4.731, 21.849], [2.433, 8.116, 16.018], [6.89, 8.514, 23.241], [10.38, 3.261, 23.241], [1.636, 9.658, 23.656], [1.186, 1.239, 14.037], [7.003, 7.389, 15.689], [5.791, 2.708, 13.595], [2.565, 6.171, 13.425], [5.589, 1.821, 15.532], [0.569, 2.998, 17.569], [9.772, 0.827, 13.917], [3.812, 6.443, 17.607], [0.915, 5.597, 13.833], [4.884, 4.372, 14.38], [1.847, 3.812, 19.983], [9.832, 1.846, 11.949], [3.759, 6.076, 14.912], [1.691, 6.553, 19.747], [8.59, 1.198, 10.611], [8.234, 4.674, 13.744], [8.174, 2.98, 12.742], [2.755, 1.233, 18.672], [3.585, 10.075, 11.988], [1.618, 9.483, 17.141]]}, "run_times": ["melt and quench of 2 cells with the learned potential PET-MAD, 64 runs (164 atoms): 4,152 to 5,146 s each on 4 vCPUs (AMD EPYC).", "r²SCAN relaxation, 127 runs (164 atoms): 97 to 1,127 s each on 16 vCPUs (AMD EPYC, Intel Xeon).", "HSE06 single point, 4 runs (164 atoms): 407 to 981 s each on 16 vCPUs (AMD EPYC, Intel Xeon)."]}